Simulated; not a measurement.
{"formula": "Ca2CrNbO6", "space_group": "I4/m", "property": "lattice thermal conductivity", "of": {"temperature_K": 300}, "method": {"name": "harmonic phonons by finite displacements in r²SCAN+U", "program": "Our DFT code for the forces and phonopy 4.13 for the interpolation, with our own scripts for the force constants and sums", "known_error": "In our tests of r²SCAN, 11 of 136 crystals with a measured structure had an imaginary mode, and in 7 crystals whose lowest mode was at 20i to 73i cm⁻¹, VASP's lay within 9 cm⁻¹ of it."}, "notes": ["The remaining notes are on the crystal's structure and ground state.", "In our tests on oxides, the gap in r²SCAN with a U missed measured ones by 0.5 eV on average, and was about as often too wide as too narrow.", "r²SCAN+U can choose the wrong magnetic order, or give one to a crystal that really has none."], "caution": "Some of these results are doubtful; see the notes after them.", "values": {"conductivity_W_per_m_K": null}, "structure": {"cell": {"a": 5.422, "c": 7.849}, "sites": [["Ca", "4d", 0, 0.5, 0.25], ["Cr", "2a", 0, 0, 0], ["Nb", "2b", 0, 0, 0.5], ["O", "4e", 0, 0, 0.2493], ["O", "8h", 0.1882, 0.3115, 0]], "relaxed_in": "r²SCAN+U (U = 1 eV on Cr)", "starting_structure": "a calculated one from the Open Quantum Materials Database"}, "ground_state": {"method": "r²SCAN+U", "program": "our DFT code", "energy_above_hull_meV_per_atom": 27, "magnetic_order": "antiferromagnetic"}, "notes_on_the_results": {"notes": ["No conductivity was calculated, since the Boltzmann equation needs every phonon to be real.", "There are imaginary modes at 2 of the 4 wavevectors that were calculated. The lowest calculated mode is 124i cm⁻¹ at Γ. It has 89% of its kinetic energy on O and 11% on Ca. O moves furthest. So the crystal would distort at 0 K, unless zero-point motion prevents it. Heat can make such a structure stable, which harmonic phonons can't show.", "The remaining notes are on the crystal's structure and ground state.", "The crystal lies 27 meV per atom above another structure of this formula, one from our own calculations in space group P2_1/c."]}, "run_times": {"this_property": ["Our DFT code, r²SCAN+U single point, 47 runs (spin-polarised): from 8 s (20 atoms, 108 k-points) to 2.1 min (40 atoms, 54 k-points) on 16 vCPUs, summing to 38 min.", "Our DFT code, PBEsol+U single point (20 atoms, 36 k-points, spin-polarised): 10 s on 4 vCPUs (AMD EPYC).", "Our DFT code, PBEsol+U single point (20 atoms, 200 k-points, spin-polarised): 8 s on 16 vCPUs (AMD EPYC).", "Our DFT code, PBEsol+U relaxation (20 atoms, 36 k-points, spin-polarised, 5 steps): 9 s on 4 vCPUs (AMD EPYC).", "Our DFT code, PBEsol+U single point with band energies, 2 runs (20 atoms, 200 k-points, spin-polarised): 12 s (bands at 7 k-points) and 16 s (bands at 47 k-points) on 16 vCPUs (AMD EPYC).", "Our DFT code, PBEsol+U DFPT permittivity and Born charges with their ground state (20 atoms, 64 k-points, further k-points of its own for the field's response, spin-polarised): 35 s on 16 vCPUs (AMD EPYC).", "phonopy, phonon spectrum and thermal properties from given force constants (10 atoms): 6 s on 4 vCPUs (AMD EPYC).", "phonopy, phonon density of states from given force constants (10 atoms): 3 s on 4 vCPUs (AMD EPYC).", "Together these used 10 vCPU-hours."]}}